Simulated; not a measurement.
{"formula": "Ba2CaPuO6", "space_group": "C2/m", "property": "refractive index and optical absorption", "method": {"name": "r²SCAN by independent particles, moved to HSE06's gap, without excitons, local fields, phonons or spin–orbit coupling", "program": "dft", "known_error": "We have no test on magnets, and in our tests on 54 other crystals with direct gaps over 1.2 eV, it missed the refractive index measured below the gap by 3% on average."}, "notes": ["Spin–orbit coupling, which is left out, splits a partly filled f shell, and may change the gap and this spectrum markedly.", "The onsets share the error of HSE06's gap. We have no test on such magnets, and in our tests on four magnetic dioxides of actinides HSE06 missed the measured gap by 0.3 eV on average.", "The remaining notes are on the crystal's structure and ground state.", "A partly filled 5f shell has several states in r²SCAN, and a calculation can end in one that is up to 0.1 eV per atom above the lowest, with another gap and another ranking of the magnetic orders. An order of the 5f electrons can distort a crystal far more here than it really does: in our tests it strained a cubic one by 3.5%.", "r²SCAN puts the filled 5f levels of plutonium too high and the empty ones too low, so the real gap may be much wider than r²SCAN's, as it was by 1.5 to 2 eV in our tests of three dioxides.", "r²SCAN can choose the wrong magnetic order, or give one to a crystal that really has none."], "caution": "Some of these results are doubtful; see the notes after them.", "structure": {"cell": {"a": 10.582, "b": 6.065, "c": 6.167, "beta": 125.63}, "sites": [["Ba", "4i", 0.2508, 0, 0.7454], ["Ca", "2a", 0, 0, 0], ["Pu", "2d", 0, 0.5, 0.5], ["O", "4i", 0.2653, 0, 0.1966], ["O", "8j", 0.0388, 0.263, 0.3045]], "relaxed_in": "r²SCAN", "starting_structure": "a calculated one from the Alexandria database"}, "values": {"refractive_index_at_long_wavelengths": 2.01, "electronic_permittivity": 4.04, "refractive_index_at_589_nm": 2.06, "refractive_index_at_589_nm_by_polarisation": {"at 3° from a": 2.04, "along b": 2.07, "nearly perpendicular to the ab plane": 2.08}, "birefringence_at_long_wavelengths": 0.026, "birefringence_at_589_nm": 0.034, "abbe_number": null, "onset_of_direct_absorption_at_1_per_μm_eV": 2.88, "onset_above_band_gap_eV": 0.21, "onset_of_direct_absorption_at_10_per_μm_eV": 4.19, "direct_absorption_at_589_nm_per_μm": 0, "efficiency_of_an_ideal_solar_cell_0.5_μm_thick_by_direct_absorption_percent": 2.7}, "ground_state": {"method": "r²SCAN", "program": "dft", "energy_above_hull_meV_per_atom": 0, "magnetic_order": "antiferromagnetic", "kind_of_order_is_decided_in_this_method": false}, "notes_on_the_results": {"notes": ["Every transition is moved up by 1.85 eV, which makes the least direct gap 2.74 eV, as in HSE06. The band gap in HSE06 is 2.67 eV, and without phonons nothing is absorbed between the two.", "The transition across r²SCAN's least direct gap is forbidden or nearly so: its Kane energy 2|p|²/m is under 0.01 eV. No transition at that point up to 3.0 eV higher has a mean Kane energy of 1 eV.", "Some polarisation reaches 1 per μm at 2.84 eV, but from 3.02 to 3.57 eV none does, and only at 4.13 eV do they all. The first polarisation lies along b and the last at 24° from a, 90° apart. In between, the strongest absorption falls back to 0.00 per μm, at 3.20 eV.", "Up to 10 eV, the mean ε₂, smoothed by 0.1 eV, has 6 peaks, of which the lowest in energy and the most prominent are 0.18 at 3.7 eV, 1.8 at 5.2 eV, 4.2 at 6.5 eV and 6.1 at 7.5 eV.", "The mean index rises by 0.0442 from 656 to 486 nm, for an Abbe number of 24.0, which doesn't count, since the crystal absorbs at or near those wavelengths.", "Sunlight (AM1.5G) offers 4.3 mA/cm² above the band gap of 2.67 eV, of which a film 500 nm thick on a mirror, with no reflection at its front, absorbs 1.2 by direct transitions. With only the radiative loss of a perfect absorber with that gap, a film's efficiency would be 2.7%. That is as uncertain as the absorption near the edge.", "The shift exceeds the gap that it corrects, so the strength of the absorption near the edge is uncertain. Where that absorption is strong, the index is uncertain too, even at long wavelengths. In a magnet one shift for all transitions is crude, and those within an ion's own shell, which colour many such crystals, are missing. With Pu, spin–orbit coupling could lower the edge by anything from almost nothing to about 1.2 eV, and no value from this spectrum is corrected for that. If p, d or f levels of Pu form a band edge, spin–orbit coupling mixes them, which can brighten a weak or forbidden transition, though not one that parity forbids, and can shrink the spread between polarisations. r²SCAN misplaces the f levels of Pu, so the transitions from or to them are unreliable.", "A weaker band lies below the main absorption, and the onset at 1 per μm may be either's.", "The remaining notes are on the crystal's structure and ground state.", "The crystal's relaxation began in space group I4/m with 10 atoms in the primitive cell, and didn't keep that symmetry.", "The ground state's moments on plutonium are the spins alone, without the orbital moments that spin–orbit coupling brings. The real moments on plutonium, and their order, may be quite different, or they may vanish.", "The magnetic order is undecided, since the lowest states are too close to rank with confidence.", "The gap depends on the order: in r²SCAN and on the same k-points, another state, with a net moment of 2.0 μB per formula unit, has a gap that is 0.07 eV narrower.", "Spin–orbit coupling takes the ground state's largest spin moment from 2.04 to 0.03 μB."]}, "run_times": {"this_property": ["HSE06 single point with band energies, with its SCF unconverged (20 atoms, 24 k-points, bands at 5 k-points, spin-polarised): 2.7 min on 16 vCPUs (Intel Xeon).", "HSE06 single point with band energies, 2 runs (20 atoms, 24 k-points, bands at 5 k-points, spin-polarised): 21 to 28 min each on 16 vCPUs.", "PBEsol+U single point, 2 runs (20 atoms, 12 k-points, spin-polarised): 45 s to 4.2 min each on 4 vCPUs (Intel Xeon).", "PBEsol+U search for the lowest filling of the orbitals (20 atoms, 12 k-points, spin-polarised, light settings): 5.5 min on 4 vCPUs (Intel Xeon).", "r²SCAN single point with independent-particle optics, 2 runs (20 atoms, 108 k-points, spin-polarised): 3.0 min (1 k-point for the optics, 81 empty bands) and 39 min (120 empty bands, k·p interpolation between the k-points) on 16 vCPUs (Intel Xeon).", "Together these used 26 vCPU-hours."]}}